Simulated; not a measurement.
{"step": "cyclo[CH2CH2CH2CH2CH2]* → cyclo[CH2CH2CH2CH2CH]* + H*", "face": "TiSi(210)", "about": "Part of a network of reactions for the thermal atomic layer deposition of TiSi on itself. The slab was cut from the crystal at rev-vdW-DF2's lattice (a = 6.520, b = 3.632, c = 4.994 Å), and is 8.2 Å thick, with its lowest 56% of atoms held and Si outermost. In rev-vdW-DF2 it had the lowest surface energy of 38 endings of 9 low-index faces that aren't polar, each in its smallest cell, at chemical potentials midway between those of the film's equilibria with its two neighbouring solids. In rev-vdW-DF2's tests of this slab with Cl, CO and an adatom, a finer k-mesh than the energies' moved an energy of adsorption by up to 0.005 eV (0.3%), a wider cell (where the site was the same) by 0.006 eV (0.4%), and more held layers by 0.03 eV (1.6%), where the percentages are of those energies' mean size.", "method": "Plane-wave PAW DFT in our DFT code. rev-vdW-DF2 made the structures and vibrations, from starts that learned potentials proposed, and r²SCAN+rVV10, optB88-vdW and RPBE are single points on those structures. optB88-vdW is close kin to rev-vdW-DF2, so their agreement shows little, and RPBE has no dispersion, so it binds large fragments too weakly. A star marks what is adsorbed. Each fragment is alone in its cell on a clean face, where a film that grows is crowded and rough. Energies are electronic, with no zero-point energy unless they say so. The slab is Ti32Si32, with its lowest 36 atoms held, in a cell of 0.97 nm² by 27.5 Å, with a dipole correction. Its k-mesh is 2×2 shifted for structures and 3×3 shifted for energies, which are extrapolated from a Gaussian smearing of 0.2 eV. Each energy had a search for lower electronic states. rev-vdW-DF2's also tested for a magnet, and the other methods have spin only where it found one. Wavenumbers are with the slab held still, so by the reduced mass the stretch of a bond to one of its atoms is too low, by up to about half where that atom is much the lighter. Reactants and products are each at their lowest found, and apart, from runs that aren't among those timed here. Free molecules and solids were relaxed in rev-vdW-DF2 too, in cells and meshes of their own, and each method has one cutoff for them and the slab. Atoms count as bonded within 1.22 times the sum of their covalent radii plus 0.1 Å, and hollows of different stacking aren't told apart.", "search": "The learned potential PET-MAD began 18 scans and 40 guesses with the bonds half made, and refined the lowest, which it also tried at 24 other places. Another learned potential climbed from 32 copies of the lowest tops. DFT tried 4 of the lowest paths, and a lower one may exist. Moves between sites and conformers are taken to be faster than the step. One calculator jumped between all these structures, which is the likely cause of any warning on its trajectory's energy.", "known_errors": ["Against 15 barriers of small molecules on Ru, Rh, Ir and NiAl, derived from measurements (three are those of functionals that match molecular beams, one of them RPBE), the mean absolute error was 0.41 eV (46% of the mean size) in rev-vdW-DF2, 0.50 (55%) in r²SCAN+rVV10, 0.35 (39%) in optB88-vdW and 0.16 (18%) in RPBE. On average rev-vdW-DF2 put the 7 from the gas 0.56 eV (77%) too low, the 5 splittings on the surface 0.29 eV (31%) too low and the 3 recombinations 0.28 eV (22%) too high. In rev-vdW-DF2, 29 differences between them of over 0.2 eV (0.87 on average) were 58% off, and 86% had the right sign. So rev-vdW-DF2 missed our pass mark (0.2 eV and 25%, with differences under 50% off and 85% right in sign). RPBE met it. Trends between faces are barely tested. No measured case had a halogen, a precursor or a large ligand, or was on Mo or a silicide.", "A random 162 steps were searched again on PET-MAD alone, about three times as hard and from another seed. In rev-vdW-DF2 its top was over 0.1 eV lower (about 14% of a typical barrier) in 24, and that much higher in 11. Only 10 of the lower ones were converged saddles that lead to the products, and those were at most 0.5 eV lower.", "As a test of the program alone, VASP made r²SCAN+rVV10 single points on the same structures for 1099 steps of smaller fragments without spin. Its barriers differed from our DFT code's by a mean 0.004 eV (0.6% of their mean size), and by at most 0.03."], "outcome": "The top is a saddle that was converged on DFT's forces, with a negative curvature along its mode. DFT relaxations from its two sides gave the structures before and after it. Those could stop at 0.05 eV/Å, so either may be a shelf and no true minimum.", "top_above_the_reactants_eV": {"rev-vdW-DF2": 0.94, "r²SCAN+rVV10": 1.0, "optB88-vdW": 1.05, "RPBE": 1.31, "range": "0.37 eV, 34% of their mean size (0.11 eV without RPBE)"}, "top_above_the_free_molecule_eV": {"rev-vdW-DF2": 0.4, "r²SCAN+rVV10": 0.45, "optB88-vdW": 0.42, "RPBE": 1.54, "range": "1.14 eV, 162% of their mean size (0.05 eV without RPBE)", "signs": "agree"}, "reaction_energy_eV": {"rev-vdW-DF2": 0.39, "r²SCAN+rVV10": 0.4, "optB88-vdW": 0.47, "RPBE": 0.74, "range": "0.35 eV, 70% of their mean size (0.08 eV without RPBE)", "signs": "agree"}, "rates": {"about": "By transition-state theory, at kT/h over the highest in free energy of the top and the two sides, with no tunnelling, diffusion or count of equivalent paths. Where two fragments meet, a constant is per site, and is to be multiplied by both coverages. The adsorbate's atoms vibrate harmonically on a rigid slab, with imaginary modes and those under 50 cm⁻¹ raised to that, which understates the entropy of what is loosely bound.", "°C": [200, 300, 400], "forward": {"rev-vdW-DF2_zero_point_change_to_the_top_eV": -0.16, "rev-vdW-DF2_prefactor_over_the_top_at_300_°C_per_s": "2.1e+11", "log10_rate_constant_per_s": {"rev-vdW-DF2": [3.0, 4.4, 5.5], "r²SCAN+rVV10": [2.3, 3.9, 5.0], "optB88-vdW": [1.9, 3.5, 4.7], "RPBE": [-0.9, 1.2, 2.8], "range": [3.9, 3.2, 2.7], "range_without_RPBE": [1.1, 0.9, 0.8]}}, "backward": {"rev-vdW-DF2_zero_point_change_to_the_top_eV": -0.04, "rev-vdW-DF2_prefactor_over_the_top_at_300_°C_per_s": "4.6e+12", "log10_rate_constant_per_s": {"rev-vdW-DF2": [7.1, 8.1, 8.8], "r²SCAN+rVV10": [6.6, 7.7, 8.5], "optB88-vdW": [6.8, 7.9, 8.6], "RPBE": [7.0, 8.0, 8.8], "range": [0.5, 0.4, 0.3], "range_without_RPBE": [0.5, 0.4, 0.3]}}, "from_the_gas": {"about": "Of an ideal gas that is trapped at every collision, and then either leaves or takes this step, on 15 sites a nm².", "collisions_per_site_and_s_at_10_Pa": [9600.0, 8800.0, 8100.0], "log10_chance_per_collision": {"rev-vdW-DF2": [-7.6, -7.0, -6.5], "r²SCAN+rVV10": [-8.0, -7.4, -6.9], "optB88-vdW": [-7.8, -7.1, -6.7], "RPBE": [-19.7, -17.0, -15.0], "range": [12.1, 10.0, 8.5], "range_without_RPBE": [0.4, 0.4, 0.4]}}}, "in_rev-vdW-DF2": {"apart": {"cyclo[CH2CH2CH2CH2CH2]*": "no bond to the slab", "cyclo[CH2CH2CH2CH2CH]*": "C to 1 Si and 1 Ti; H to 1 Ti", "H*": "H to 1 Si and 2 Ti"}, "along_the_path": {"before": {"eV_against_the_top_on_the_structures_mesh": -0.89, "parting_C13–H15_Å": 1.12, "bonded": "no bond to the slab"}, "top": {"eV_against_the_top_on_the_structures_mesh": 0.0, "parting_C13–H15_Å": 1.73, "bonded": "C to 1 Ti (×2); H to 1 Ti; H to 1 Si and 2 Ti"}, "after": {"eV_against_the_top_on_the_structures_mesh": -0.19, "parting_C13–H15_Å": 2.42, "bonded": "C to 1 Ti (×2); H to 1 Ti; H to 1 Si and 2 Ti"}}, "at_the_top": {"bonds_to_the_slab_Å": {"C1–Ti(s)": [2.52], "H2–Ti(s)": [1.98], "C13–Ti(s)": [2.35], "H15–Ti(s)": [1.81, 2.09], "H15–Si(s)": [1.9]}, "own_bonds_Å": {"C1–H2": 1.16, "C1–C4": 1.55, "C4–C7": 1.54, "C7–C10": 1.53, "C1–C13": 1.51, "C10–C13": 1.53}, "bader_charge_e": -0.6, "bader_charges_e": {"C1": -0.05, "C4": 0.04, "C7": 0.03, "C10": 0.04, "C13": -0.22}, "work_function_eV": {"clean": 4.59, "with_it": 3.97}, "d_band_centre_of_the_bonded_atoms_when_clean_eV": 1.05, "largest_move_of_a_slab_atom_Å": 0.35, "wavenumbers_cm-1": "714i 44 74 98 153 201 229 293 381 552 638 717 769 824 861 882 892 912 1000 1015 1040 1063 1133 1151 1175 1206 1242 1254 1271 1294 1303 1417 1422 1435 1462 1510 2292 2899 2914 2937 2940 2967 2983 2994 3019", "structure_Å": "C1 0.00 0.00 2.37; H2 0.66 -0.26 1.46; H3 -0.16 -1.00 2.80; C4 0.84 0.94 3.27; H5 1.92 0.88 3.05; H6 0.70 0.64 4.31; C7 0.26 2.35 3.04; H8 0.72 2.81 2.15; H9 0.43 3.02 3.89; C10 -1.23 2.09 2.78; H11 -1.72 2.90 2.21; H12 -1.78 2.01 3.73; C13 -1.28 0.74 2.07; H14 -2.18 0.16 2.29; H15 -2.03 0.93 0.52; Ti(s) -0.41 0.37 -0.08; Si(s) -1.95 2.32 -0.77; Ti(s) -3.45 0.17 -0.82"}}, "notes": ["In RPBE the reactant lies above the free molecule at this structure, so that method's rates here mean little.", "No barrier was sought between the gas and its adsorbed state."], "run_times": ["a search for a fragment's poses with the learned potential PET-MAD (79 atoms): 467 s on 16 vCPUs (AMD EPYC).", "a search for a step's saddles with the learned potential PET-MAD (79 atoms): 766 s on 16 vCPUs (Intel Xeon).", "rev-vdW-DF2 search for a saddle and its ends in our DFT code, with the learned potential PET-MAD choosing the steps, 2 runs (79 atoms): 474 to 737 s each on 16 vCPUs (AMD EPYC).", "rev-vdW-DF2 relaxation of a slab in our DFT code (64 atoms): 52 s on 16 vCPUs (Intel Xeon).", "rev-vdW-DF2 single point on a slab in our DFT code, with a search for lower electronic states, 3 runs (64 to 79 atoms): 33 to 312 s each on 16 vCPUs (AMD EPYC, Intel Xeon).", "r²SCAN+rVV10 single point on a slab in our DFT code, with a search for lower electronic states, 2 runs (64 to 79 atoms): 82 to 89 s each on 16 vCPUs (AMD EPYC).", "optB88-vdW single point on a slab in our DFT code, with a search for lower electronic states, 2 runs (64 to 79 atoms): 36 to 43 s each on 16 vCPUs (AMD EPYC, Intel Xeon).", "RPBE single point on a slab in our DFT code, with a search for lower electronic states, 2 runs (64 to 79 atoms): 33 to 75 s each on 16 vCPUs (AMD EPYC, Intel Xeon).", "searches for saddles and their ends with a learned potential, and not DFT (79 atoms): 22 s on one shared H100.", "rev-vdW-DF2 force constants of an adsorbate by finite differences in our DFT code, 3 runs (79 atoms): 398 to 472 s each on 16 vCPUs (AMD EPYC, Intel Xeon)."]}